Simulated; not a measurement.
{"reaction": "[Co(C₂H₄NO₂)(H₂O)₄]²⁺ + C₂H₄NO₂⁻ ⇌ [Co(C₂H₄NO₂)₂(H₂O)₂]⁺ + 2 H₂O", "what": "Binding of C₂H₄NO₂⁻, to give Co(III) with 2 × glycinate, at a net charge of +1", "ligand": {"name": "glycinate", "as_a_neutral_molecule": "C₂H₅NO₂", "SMILES_without_its_movable_protons,_and_with_its_donors_numbered": "[NH2:1]CC([O-:2])=[O:3]"}, "about": "An equilibrium in water at 25 °C and infinite dilution, of the sort that decides what wet etches, cleans and polishes dissolve and keep in solution. A complex here has one central atom, and is given in its lowest form found, with whatever number of bound waters that has. Ions and ligands are crossed to fill series, so many of these species would really precipitate, polymerise or react further, or form too slowly to be seen, and none of that is considered.", "series": ["Binding of C₂H₄NO₂⁻, to give M(III) with 2 × glycinate, at a net charge of +1", "Binding of L, with a charge of −1, to give Co(III) with 2 × L, at a net charge of +1", "Binding of C₂H₄NO₂⁻, to give Co(III) with n × glycinate, at a net charge of +3 − n"], "method": {"solvent": "There are two models of the water, both inside a continuum. The fuller one gives each solute 12 explicit outer waters, beyond any that are bound to its centre. The other has no outer waters. The continuum has no hydrogen bonds, and hydrates small or highly charged ions too weakly, so without outer waters a reaction that neutralises charge is often too favourable by many powers of ten.", "structures": "The learned potential OrbMol-v2, with a cheap continuum and corrections from DFT, searched the number of bound waters, the donors, the protons' places, the shape and the conformation. The lowest forms were then relaxed in B3LYP-D4 by PySCF, in C-PCM water with SMD's radii, with def2-SVP on H to F, def2-TZVP on heavier atoms (less the main groups' f functions), and diffuse functions on N, chalcogens and halogens. They were ranked by their free energy in ωB97M-V, the main method, less 8 kJ/mol for each bound water, which is our estimate of its gain from outer waters. The lowest was given outer waters, as were any close second and any likely form with one or two more bound waters, which may last only among outer ones. The lowest of those was then taken, by that method and the potential's vibrations, or by DFT's own where those were in doubt. It's used in every method. The model with no outer waters uses the form from which that cluster was begun, which needn't be its own lowest. Except under its clusters, a species is described below as it is with no outer waters.", "outer_waters": "The learned potential searched about 250 arrangements of the outer waters on that form, and B3LYP-D4 relaxed the whole of the likeliest cluster in which the solute keeps its protons and ligands. Its vibrations are from one-sided differences of DFT's forces, less the potential's estimate of their anharmonic error. A solute X has the chemical potential of X(H₂O)₁₂, less that of (H₂O)₁₂ at a twelfth of the liquid's concentration. One minimum so stands for the liquid's many arrangements. Bound waters may come off as it relaxes, which leaves more than 12 outer ones, and those further ones are subtracted at water's own chemical potential. The solute's conformation isn't searched again among the waters, so it may keep an inner hydrogen bond that they would really open. A free ligand, or an ion with only water's ligands, usually has the mean of two or three independent searches. Any CCSD(T) value with outer waters is ωB97M-V's, plus what CCSD(T) changes in the reaction without them, in which each proton is for this counted as H₃O⁺ less H₂O. There is none if a species has another form among the waters.", "free_energies": "All methods share the terms for nuclear motion: a rigid rotor with B3LYP-D4's unscaled harmonic vibrations, from differences of its forces, with Grimme's free-rotor entropy for modes under about 100 cm⁻¹. Small imaginary wavenumbers, which waters' nearly free turns often give, count as real. The terms include the spin's multiplicity and the symmetry number, which for a complex and its clusters is that of its donors on the nearest ideal polyhedron, halved if it's chiral and its ligand isn't. A linear complex has the whole molecule's, if that is larger. Other forms, conformers and orbital degeneracy aren't counted. Solutes are at 1 mol/L, and water is the pure liquid.", "stand_ins": "So it searched again, with a closed-shell element standing in for the centre, for the forms of [Co(C₂H₄NO₂)(H₂O)₄]²⁺, and for the forms of [Co(C₂H₄NO₂)₂(H₂O)₂]⁺. DFT relaxed both results with the real element, and the second was taken if it was clearly lower or a new form.", "energies": "Final energies are single points by PySCF, in the def2-TZVPD basis with density fitting, in SMD's continuum of water at 25 °C, with SMD18's radii for Br and I and at least 2 Å for each metal. Elements past Kr have def2's scalar-relativistic core potentials, and there is no other relativity, no spin–orbit coupling and no counterpoise correction. The second continuum is C-PCM, with 1.2 times the van der Waals radii (1.32 Å for H, and at least 2.4 Å for metals) and no surface tensions. The values in a vacuum are on the same structures. There most ions with two or more negative charges don't bind their last electrons, which only the basis holds in. CCSD(T) is a composite estimate of its basis limit in a vacuum, with ωB97M-V's solvation energy added: Hartree–Fock in quadruple zeta, MP2's correlation extrapolated from triple and quadruple zeta (both by PySCF), and Psi4's DLPNO-CCSD(T) less its local MP2 in triple zeta, with its normal cut-offs, but for a tight one on pairs and looser ones on triples. The bases are jun-cc-pV(n+d)Z for H, B to F and Al to Cl, cc-pwCVnZ for the d block, and aug-cc-pwCVnZ less its highest diffuse shell for the heavier p block, with core potentials from Cu on. The d block's outer cores and the heavier p block's d shells are correlated, and other cores are frozen. On 14 small reactions of ours, the local approximation was 0.014 eV (0.6% of their mean size) from canonical CCSD(T) on average, and at most 0.04 eV (3%), and bound every complex a little too weakly.", "water": "With outer waters, a water molecule's chemical potential is the step from (H₂O)₁₂ to (H₂O)₁₃, by the means of about 16 searches of each. Without them, it's that of one molecule in the continuum, at 55.34 mol/L.", "properties": "Charges, spins and Wiberg's bond orders are of ωB97M-V's orbitals in SMD, in intrinsic atomic orbitals that are built on the free atoms' Hartree–Fock orbitals. The frontier levels are that calculation's too, where the lowest empty one is often a diffuse state, and the dipole is about the centre of mass.", "tests": "Of 464 species that were searched again with twice the starts, 13 came out over 14 kJ/mol lower with outer waters, which is 2.5 powers of ten in a constant, and 13 as much higher. The largest fall was 25 kJ/mol. Of 925 searches of outer waters on ions that had several, 1 ended over 25 kJ/mol above their middle one, or the lower of two. Such a stray is left out, but wouldn't be noticed in a complex with a ligand, which nearly always has only one. In 189 reactions with no outer waters, ωB97M-V/def2-QZVPPD was 2.9 kJ/mol from the main method on average (4.2% of their free energies' mean size). In 189 reactions with no outer waters, ωB97M-V by Psi4 was 0.9 kJ/mol from the main method on average (1.3% of their free energies' mean size).", "runs": "The runs below include those on rival forms, whose warnings needn't apply to the forms that are used."}, "results": [{"model": "with 12 outer waters", "equation": "[Co(C₂H₄NO₂)(H₂O)₄]²⁺ + C₂H₄NO₂⁻ ⇌ [Co(C₂H₄NO₂)₂(H₂O)₂]⁺ + 2 H₂O", "known_error": "Against 553 binding constants that were measured, or follow from measured constants, ωB97M-V's values with 12 outer waters were 2.5 powers of ten off on average (50% of their mean size), with a mean error of +1.8. The other methods' average misses were: PBE0-D3(BJ) 3.3, r²SCAN-D4 2.9, CCSD(T) 2.5 (on 131). Between like-charged cases that differ only in the ion or the ligand, the 2741 changes were off by 67% of their measured mean size, and 92% of the 1754 of a power of ten or more had the right sign. Within one oxidation state, the 2708 changes were off by 67% of their measured mean size, and 92% of the 1736 of a power of ten or more had the right sign. The check of ωB97M-V, whose marks were 2 powers of ten, 50% and 85%, was missed. For the 172 with a ligand that we class, like this one, as binding by two donors, the mean error was +2.3, with a standard deviation of 1.8. For the 137 with this case's charges, the mean error was +1.3, with a standard deviation of 2.0. For the 2 with this ion, the mean error was +4.0. For the 20 with this ligand, the mean error was +0.5, with a standard deviation of 1.9.", "scatter": "Independent searches of one solute's outer waters scatter by about 6 kJ/mol, which here is a standard deviation of about 1.5 in the value.", "log₁₀ K of binding": {"ωB97M-V": 12.5, "PBE0-D3(BJ)": 13.9, "r²SCAN-D4": 11.8, "CCSD(T)": 12.7}, "agreement": "The 4 methods agree in sign, and span 2.1, or 17% of ωB97M-V's value. They share the structures and the model of the water, whose errors aren't in that spread."}, {"model": "with no outer waters", "equation": "[Co(C₂H₄NO₂)(H₂O)₄]²⁺ + C₂H₄NO₂⁻ ⇌ [Co(C₂H₄NO₂)₂(H₂O)₂]⁺ + 2 H₂O", "known_error": "Against 553 binding constants that were measured, or follow from measured constants, ωB97M-V's values with no outer waters were 9.3 powers of ten off on average (185% of their mean size), with a mean error of +9.3. The other methods' average misses were: PBE0-D3(BJ) 10.0, r²SCAN-D4 10.1, LC-ωPBE-D3(BJ) 10.4, CCSD(T) 9.1 (on 188). Between like-charged cases that differ only in the ion or the ligand, the 2741 changes were off by 121% of their measured mean size, and 93% of the 1754 of a power of ten or more had the right sign. Within one oxidation state, the 2708 changes were off by 120% of their measured mean size, and 93% of the 1736 of a power of ten or more had the right sign. The check of ωB97M-V, whose marks were 2 powers of ten, 50% and 85%, was missed. For the 172 with a ligand that we class, like this one, as binding by two donors, the mean error was +9.8, with a standard deviation of 4.6. For the 137 with this case's charges, the mean error was +7.7, with a standard deviation of 4.2. For the 2 with this ion, the mean error was +27.5. For the 20 with this ligand, the mean error was +7.0, with a standard deviation of 3.0.", "log₁₀ K of binding": {"ωB97M-V": 24.1, "PBE0-D3(BJ)": 25.1, "r²SCAN-D4": 25.0, "LC-ωPBE-D3(BJ)": 26.1, "CCSD(T)": 24.3}, "agreement": "The 5 methods agree in sign, and span 2.0, or 8% of ωB97M-V's value. They share the structures and the model of the water, whose errors aren't in that spread.", "in_another_continuum": {"ωB97M-V in C-PCM": 31.8}}], "free_energy's_parts_kJ_per_mol": {"ωB97M-V energy in a vacuum": -969.3, "ωB97M-V SMD solvation": 837.7, "B3LYP-D4 nuclear motion, with spin and symmetry": -5.8, "total with no outer waters": -137.4, "ωB97M-V change to the model with outer waters": 66.2, "total with 12 outer waters": -71.2}, "species": [{"species": "[Co(C₂H₄NO₂)(H₂O)₄]²⁺", "spin": "singlet", "spins_tried": ["singlet", "quintet"], "coordination_number": 6, "shape": "octahedral", "opposite_each_other": ["H₂O and H₂O", "H₂O and amine N of C₂H₄NO₂", "H₂O and carboxyl O of C₂H₄NO₂"], "bonds_to_the_centre": [{"donor": "carboxyl O of C₂H₄NO₂", "B3LYP-D4_lengths_Å": [1.858], "ωB97M-V_bond_orders": [0.48]}, {"donor": "amine N of C₂H₄NO₂", "B3LYP-D4_lengths_Å": [1.916], "ωB97M-V_bond_orders": [0.51]}, {"donor": "H₂O", "B3LYP-D4_lengths_Å": [1.925, 1.927, 1.955, 1.965], "ωB97M-V_bond_orders": [0.34, 0.34, 0.28, 0.27]}], "ωB97M-V_charges_e": {"Co": 1.45, "C₂H₄NO₂": -0.27, "H₂O, on average": 0.21}, "most_positive_proton": {"on": "O", "ωB97M-V_charge_e": 0.455, "B3LYP-D4_bond_length_Å": 0.975}, "ωB97M-V_levels_eV": {"highest filled": -10.754, "lowest empty": -0.833}, "ωB97M-V_dipole_D": 16.89, "ωB97M-V_SMD_solvation_energy_kJ_per_mol": -1035.8, "CCSD_T1_diagnostic": 0.0294, "B3LYP-D4_zero_point_energy_kJ_per_mol": 464.1, "symmetry_number": 1, "searched": {"relaxations by the learned potential": 528, "constitutions ranked by DFT": 61, "forms that DFT began to relax": 26}, "other_forms": [{"form": "[Co(C₂H₄NO₂)(H₂O)₄]²⁺", "spin": "singlet", "shape": "octahedral", "donors": {"amine N of C₂H₄NO₂": 1, "carboxyl O of C₂H₄NO₂": 1, "H₂O": 4}, "free_energy_above_it_with_no_outer_waters_kJ_per_mol": {"ωB97M-V": -0.6, "PBE0-D3(BJ)": -0.6, "r²SCAN-D4": -0.8, "LC-ωPBE-D3(BJ)": -0.6}}, {"form": "[Co(C₂H₄NO₂)(H₂O)₅]²⁺", "spin": "quintet", "shape": "octahedral", "donors": {"carboxyl O of C₂H₄NO₂": 1, "H₂O": 5}, "free_energy_above_it_with_no_outer_waters_kJ_per_mol": {"ωB97M-V": 46.3, "PBE0-D3(BJ)": 18.5, "r²SCAN-D4": 80.8, "LC-ωPBE-D3(BJ)": 64.0}}], "its_clusters_with_outer_waters": [{"hydrogen_bonds_given_to_the_outer_waters": 9, "hydrogen_bonds_taken_from_them": 2, "ωB97M-V_charge_on_them_e": 0.66, "B3LYP-D4_bonds_to_the_centre_Å": {"carboxyl O of C₂H₄NO₂": [1.878], "amine N of C₂H₄NO₂": [1.925], "H₂O": [1.906, 1.921, 1.945, 1.969]}, "ωB97M-V_chemical_potential_less_that_with_no_outer_waters_kJ_per_mol": -77.2}]}, {"species": "C₂H₄NO₂⁻", "spin": "singlet", "most_positive_proton": {"on": "N", "ωB97M-V_charge_e": 0.298, "B3LYP-D4_bond_length_Å": 1.021}, "ωB97M-V_most_negative_donor's_charge_e": -0.8, "ωB97M-V_levels_eV": {"highest filled": -9.152, "lowest empty": 1.204}, "ωB97M-V_dipole_D": 8.14, "ωB97M-V_SMD_solvation_energy_kJ_per_mol": -314.9, "CCSD_T1_diagnostic": 0.0159, "B3LYP-D4_zero_point_energy_kJ_per_mol": 174.2, "symmetry_number": 1, "searched": {"relaxations by the learned potential": 132, "constitutions ranked by DFT": 1, "forms that DFT began to relax": 1}, "its_clusters_with_outer_waters": [{"hydrogen_bonds_given_to_the_outer_waters": 0, "hydrogen_bonds_taken_from_them": 6, "ωB97M-V_charge_on_them_e": -0.44, "ωB97M-V_chemical_potential_less_that_with_no_outer_waters_kJ_per_mol": -21.5}, {"hydrogen_bonds_given_to_the_outer_waters": 0, "hydrogen_bonds_taken_from_them": 6, "ωB97M-V_charge_on_them_e": -0.46, "ωB97M-V_chemical_potential_less_that_with_no_outer_waters_kJ_per_mol": -17.7}, {"hydrogen_bonds_given_to_the_outer_waters": 0, "hydrogen_bonds_taken_from_them": 5, "ωB97M-V_charge_on_them_e": -0.42, "ωB97M-V_chemical_potential_less_that_with_no_outer_waters_kJ_per_mol": -10.9}]}, {"species": "[Co(C₂H₄NO₂)₂(H₂O)₂]⁺", "spin": "singlet", "spins_tried": ["singlet", "quintet"], "coordination_number": 6, "shape": "octahedral", "opposite_each_other": ["H₂O and carboxyl O of C₂H₄NO₂", "H₂O and carboxyl O of C₂H₄NO₂", "amine N of C₂H₄NO₂ and amine N of C₂H₄NO₂"], "bonds_to_the_centre": [{"donor": "carboxyl O of C₂H₄NO₂", "B3LYP-D4_lengths_Å": [1.872, 1.872], "ωB97M-V_bond_orders": [0.44, 0.44]}, {"donor": "amine N of C₂H₄NO₂", "B3LYP-D4_lengths_Å": [1.95, 1.95], "ωB97M-V_bond_orders": [0.4, 0.4]}, {"donor": "H₂O", "B3LYP-D4_lengths_Å": [1.966, 1.966], "ωB97M-V_bond_orders": [0.27, 0.27]}], "ωB97M-V_charges_e": {"Co": 1.4, "C₂H₄NO₂, on average": -0.38, "H₂O, on average": 0.18}, "most_positive_proton": {"on": "O", "ωB97M-V_charge_e": 0.448, "B3LYP-D4_bond_length_Å": 0.973}, "ωB97M-V_levels_eV": {"highest filled": -10.535, "lowest empty": -0.12}, "ωB97M-V_dipole_D": 21.34, "ωB97M-V_SMD_solvation_energy_kJ_per_mol": -451.4, "CCSD_T1_diagnostic": 0.0275, "B3LYP-D4_zero_point_energy_kJ_per_mol": 515.6, "symmetry_number": 1.0, "searched": {"relaxations by the learned potential": 792, "constitutions ranked by DFT": 93, "forms that DFT began to relax": 26}, "B3LYP-D4_harmonic_wavenumbers_cm⁻¹": "49 86 93 97 134 156 190 194 208 220 231 238 266 330 348 388 420 447 450 496 498 539 540 596 604 620 626 705 712 760 766 787 795 928 928 950 954 1062 1064 1137 1140 1163 1166 1310 1312 1332 1336 1370 1374 1417 1422 1580 1582 1587 1591 1681 1693 3089 3090 3151 3152 3473 3476 3546 3546 3714 3716 3787 3789", "B3LYP-D4_atoms_Å": "Co 0.000 0.000 0.000; N 1.785 0.744 -0.246; C 2.775 -0.304 0.080; C 2.128 -1.677 -0.013; O 0.827 -1.679 -0.059; O 2.795 -2.709 -0.018; H 1.914 1.569 0.345; H 1.884 1.050 -1.218; H 3.119 -0.172 1.116; H 3.651 -0.255 -0.581; N -1.702 -0.867 0.390; C -1.687 -1.312 1.799; C -0.638 -0.533 2.579; O 0.216 0.132 1.855; O -0.593 -0.555 3.807; H -2.458 -0.196 0.227; H -1.857 -1.656 -0.244; H -1.408 -2.374 1.844; H -2.671 -1.195 2.273; O -0.237 -0.069 -1.950; O -0.895 1.750 -0.002; H -1.124 0.177 -2.266; H -0.067 -0.963 -2.296; H -0.737 2.237 0.826; H -0.619 2.346 -0.720", "its_clusters_with_outer_waters": [{"hydrogen_bonds_given_to_the_outer_waters": 7, "hydrogen_bonds_taken_from_them": 4, "ωB97M-V_charge_on_them_e": 0.25, "B3LYP-D4_bonds_to_the_centre_Å": {"carboxyl O of C₂H₄NO₂": [1.881, 1.889], "amine N of C₂H₄NO₂": [1.954, 1.957], "H₂O": [1.929, 1.948]}, "ωB97M-V_chemical_potential_less_that_with_no_outer_waters_kJ_per_mol": -45.8}], "the_first_cluster's_B3LYP-D4_atoms_Å": "Co 0.000 0.000 0.000; N 1.946 -0.127 0.123; C 2.300 -1.389 0.801; C 1.113 -2.333 0.807; O -0.028 -1.816 0.518; O 1.242 -3.537 1.092; H 2.302 0.680 0.663; H 2.368 -0.095 -0.810; H 2.561 -1.188 1.851; H 3.162 -1.878 0.329; N -1.953 0.043 0.114; C -2.349 0.157 1.531; C -1.176 0.661 2.354; O -0.018 0.570 1.792; O -1.322 1.113 3.498; H -2.313 0.851 -0.416; H -2.347 -0.800 -0.309; H -2.621 -0.833 1.927; H -3.212 0.824 1.658; O -0.054 -0.511 -1.878; O 0.017 1.837 -0.590; H -0.374 -1.454 -2.035; H 0.828 -0.408 -2.338; H 0.130 2.526 0.127; H 0.675 2.065 -1.296; O 1.892 2.679 -2.344; H 2.294 3.262 -1.651; H 1.545 3.273 -3.027; O 3.000 2.037 1.819; H 3.006 2.775 1.175; H 2.307 2.284 2.464; O 0.863 2.861 3.578; H 0.128 2.223 3.731; H 0.916 3.411 4.374; O 2.339 0.042 -2.880; H 2.302 1.026 -2.834; H 2.597 -0.183 -3.787; O -2.413 4.344 0.584; H -2.631 5.217 0.225; H -2.635 3.705 -0.136; O 2.643 4.072 -0.139; H 3.086 4.934 -0.124; H 1.751 4.213 0.261; O -1.543 1.414 -3.319; H -2.057 0.950 -3.996; H -1.055 0.707 -2.839; O -1.018 -2.905 -2.362; H -0.872 -3.617 -1.686; H -0.700 -3.276 -3.199; O 0.217 3.870 1.088; H -0.729 4.145 0.994; H 0.365 3.606 2.026; O -3.062 2.426 -1.285; H -3.997 2.374 -1.530; H -2.558 2.141 -2.089; O -0.697 -4.824 -0.432; H -0.333 -5.661 -0.757; H -0.014 -4.466 0.181; O 3.733 -4.661 1.564; H 2.860 -4.247 1.377; H 4.040 -4.984 0.704"}], "run_times": ["a search by a learned potential (OrbMol-v2, with a cheap continuum), with single points and forces by B3LYP-D4 in C-PCM water in PySCF, 2 runs (25 atoms): 866 to 2,689 s each on 8 vCPUs (AMD EPYC).", "relaxation of the likeliest forms by B3LYP-D4 in C-PCM water, in PySCF, 2 runs (25 atoms): 1,159 to 1,232 s each on 8 vCPUs (AMD EPYC, Intel Xeon).", "a search by a learned potential (OrbMol-v2, with a cheap continuum and a closed-shell stand-in for the centre), with single points and forces by B3LYP-D4 in C-PCM water in PySCF (25 atoms): 2,175 s on 8 vCPUs (AMD EPYC).", "relaxation of the likeliest forms by B3LYP-D4 in C-PCM water, in PySCF, 4 runs (25 to 28 atoms): 823 to 2,467 s each on 16 vCPUs (AMD EPYC, Intel Xeon).", "a search by a learned potential (OrbMol-v2, with a cheap continuum), with single points by B3LYP-D4 in C-PCM water in PySCF, 2 runs (3 to 9 atoms): 18 to 51 s each on 8 vCPUs (AMD EPYC).", "relaxation of the likeliest forms by B3LYP-D4 in C-PCM water, in PySCF, 2 runs (3 to 9 atoms): 17 to 30 s each on 4 vCPUs (AMD EPYC).", "vibrations by B3LYP-D4 in C-PCM water, in PySCF, 2 runs (3 to 9 atoms): 5 to 64 s each on 4 vCPUs (AMD EPYC, Intel Xeon).", "def2-TZVPD single points in PySCF, in four functionals in SMD water, and in ωB97M-V also in C-PCM and a vacuum, 16 runs (3 to 25 atoms): 11 to 1,797 s each on 4 vCPUs (AMD EPYC).", "vibrations by B3LYP-D4 in C-PCM water, in PySCF, 4 runs (22 to 25 atoms): 454 to 1,142 s each on 16 vCPUs (AMD EPYC).", "a search of outer waters by a learned potential (OrbMol-v2, with a cheap continuum), 6 runs (45 to 61 atoms): 724 to 1,916 s each on 32 vCPUs (AMD EPYC).", "relaxation with outer waters by B3LYP-D4 in C-PCM water, in PySCF, 5 runs (45 to 58 atoms): 525 to 1,536 s each on 16 vCPUs (AMD EPYC).", "def2-TZVPD single points in PySCF, in three functionals in SMD water, 3 runs (58 to 61 atoms): 896 to 1,213 s each on 32 vCPUs (AMD EPYC, Intel Xeon).", "vibrations with outer waters by B3LYP-D4 in C-PCM water, in PySCF, 9 runs (45 to 61 atoms): 1,414 to 2,899 s each on 32 vCPUs (AMD EPYC, Intel Xeon).", "def2-TZVPD single points in PySCF, in three functionals in SMD water, 3 runs (45 atoms): 602 to 894 s each on 16 vCPUs (AMD EPYC).", "a search by a learned potential (OrbMol-v2, with a cheap continuum), with single points and forces by B3LYP-D4 in C-PCM water in PySCF, 2 runs (31 atoms): 1,448 to 3,479 s each on 16 vCPUs (AMD EPYC, Intel Xeon).", "a search by a learned potential (OrbMol-v2, with a cheap continuum and a closed-shell stand-in for the centre), with single points and forces by B3LYP-D4 in C-PCM water in PySCF (31 atoms): 3,024 s on 16 vCPUs (Intel Xeon).", "def2-TZVPD single points in PySCF, in four functionals in SMD water, and in ωB97M-V also in C-PCM and a vacuum (28 atoms): 2,004 s on 8 vCPUs (AMD EPYC).", "relaxation with outer waters by B3LYP-D4 in C-PCM water, in PySCF (61 atoms): 951 s on 32 vCPUs (AMD EPYC)."]}